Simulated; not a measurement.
{"formula": "C22H44N2O4", "space_group": "P-1", "property": "effective masses", "method": {"name": "r²SCAN+rVV10 without spin–orbit coupling or phonons, as the bare bands' conductivity masses, averaged over each edge's carriers at 300 K", "program": "The DFT code and BoltzTraP2 26.3.1"}, "notes": ["A carrier's mass is the harmonic mean over directions.", "The distance to the next band is the least at one k-point, among the states within 0.1 eV of the edge.", "A density-of-states mass gives the effective density of states at 300 K, and can lie under the conductivity mass where a band isn't parabolic.", "Values are capped at 50 mₑ. A heavier mass is only rough, and the interpolation's noise can make it far too light.", "The remaining notes are on the crystal's structure and ground state.", "In a crystal of molecules, the gap in r²SCAN+rVV10 was typically 35 to 45% narrower than by G₀W₀ in our tests."], "structure": {"cell": {"a": 4.934, "b": 5.322, "c": 22.726, "alpha": 96.26, "beta": 90.13, "gamma": 112.98}, "sites": [["C", "2i", -0.017, 0.3955, 0.3059], ["C", "2i", 0.0798, 0.7414, 0.922], ["C", "2i", 0.1099, 0.9485, 0.8786], ["C", "2i", 0.2092, 0.3429, 0.0468], ["C", "2i", 0.2769, 0.9391, 0.6271], ["C", "2i", 0.2669, 0.477, 0.2733], ["C", "2i", 0.2935, 0.6878, 0.2312], ["C", "2i", 0.3722, 0.3995, 0.5151], ["C", "2i", 0.3948, 0.0285, 0.8459], ["C", "2i", 0.4207, 0.2293, 0.8013], ["C", "2i", 0.4835, 0.2714, 0.5606], ["H", "2i", -0.0265, 0.5759, 0.3328], ["H", "2i", 0.0788, 0.136, 0.1536], ["H", "2i", 0.0989, 0.5589, 0.8981], ["H", "2i", 0.0966, 0.1334, 0.9028], ["H", "2i", 0.147, 0.1473, 0.3516], ["H", "2i", 0.2078, 0.6847, 0.7256], ["H", "2i", 0.1055, 0.6045, 0.1988], ["H", "2i", 0.2287, 0.4934, 0.0163], ["H", "2i", 0.2297, 0.1653, 0.0213], ["H", "2i", 0.2665, 0.8284, 0.9546], ["H", "2i", 0.2237, 0.238, 0.4822], ["H", "2i", 0.2332, 0.1397, 0.7688], ["H", "2i", 0.2443, 0.5067, 0.5374], ["H", "2i", 0.2774, 0.2925, 0.2485], ["H", "2i", 0.2802, 0.8702, 0.2562], ["H", "2i", 0.3973, 0.4336, 0.0788], ["H", "2i", 0.4101, 0.8423, 0.823], ["H", "2i", 0.3604, 0.5708, 0.4072], ["H", "2i", 0.4033, 0.4145, 0.8243], ["H", "2i", 0.4065, 0.8573, 0.4595], ["H", "2i", 0.4555, 0.5582, 0.3054], ["H", "2i", 0.4166, 0.8825, 0.1218], ["O", "2i", 0.2319, 0.1063, 0.591], ["O", "2i", 0.5092, 0.9075, 0.6315], ["N", "2i", 0.0354, 0.815, 0.6567]], "relaxed_in": "r²SCAN+rVV10", "starting_structure": "a measured one from the Crystallography Open Database"}, "values": {"electron_mass_mₑ": 3.4, "electron_masses_by_direction_mₑ": {"along b": 1.5, "at 3° from the normal to the bc plane": 5.0, "normal to the ab plane": "over 50"}, "electron_density_of_states_mass_mₑ": 3.0, "effective_density_of_conduction_states_at_300_K_per_cm3": 1.3e+20, "conduction_bottom_at": "Γ", "distance_to_the_next_conduction_band_eV": 0.23, "hole_mass_mₑ": 4.6, "hole_masses_by_direction_mₑ": {"at 12° from [110]": 1.7, "at 8° from [1−10]": 14, "normal to the ab plane": "over 50"}, "hole_density_of_states_mass_mₑ": 6.0, "effective_density_of_valence_states_at_300_K_per_cm3": 3.7e+20, "valence_top_at": "Γ", "distance_to_the_next_valence_band_eV": 0.01}, "ground_state": {"method": "r²SCAN+rVV10", "program": "dft", "energy_above_hull_meV_per_atom": 72, "magnetic_order": "none"}, "notes_on_the_results": {"notes": ["Electrons, whose edge lies at Γ: 1.46 mₑ along b, 5.05 at 3° from the normal to the bc plane and 49000 normal to the ab plane, with a harmonic mean of 3.39. Their density-of-states mass, with all bands and valleys, is 2.95 mₑ. At the edge's own wavevector, the next band lies 0.26 eV higher. Among the states within 0.1 eV of the edge, that vertical distance falls to about 0.23 eV.", "Holes, whose edge lies at Γ: 1.73 mₑ at 12° from [110], 13.8 at 8° from [1−10] and over 100000 normal to the ab plane, with a harmonic mean of 4.61. Their density-of-states mass, with all bands and valleys, is 6.05 mₑ. At the edge's own wavevector, the next band lies 0.04 eV lower. Among the states within 0.1 eV of the edge, that vertical distance falls to about 0.01 eV."], "on_the_method": {"known_error": "We have no test on crystals of molecules or on bands as narrow as its electrons' and holes', whose masses depend strongly on the functional, and whose real carriers often hop as small polarons."}}, "run_times": {"this_property": ["r²SCAN+rVV10 single point with band energies, 5 runs (72 atoms, 25 k-points): from 8 s (bands at 1 k-point) to 43 s (bands at 320 k-points) on 16 vCPUs (AMD EPYC), summing to 2.4 min.", "BoltzTraP2, band interpolation and Boltzmann transport (72 atoms, 5 bands, 317 irreducible k-points): 4 s on 4 vCPUs (Intel Xeon).", "Together these used 38 vCPU-minutes."]}}